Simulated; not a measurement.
{"formula": "Y3AuO", "space_group": "Cmcm", "property": "plasma frequency and Fermi velocity", "method": {"name": "r²SCAN", "program": "The DFT code and BoltzTraP2 26.3.1", "known_error": "In our tests on 28 metals, its plasma frequencies missed the measured ones by 13% in the median and were mostly too high, most of all in the magnets Fe and FeSn, at 1.7 and 2.6 times the measured."}, "notes": ["BoltzTraP2 interpolated the bands from 460 irreducible k-points. The sums over the Fermi surface are at 300 K, without spin–orbit coupling. The plasma frequency is Drude's, unscreened. All electrons are taken to have one mean free path λ, which isn't calculated. Correlations that make electrons heavier are left out."], "values": {"plasma_frequency_eV": 2.46, "rms_fermi_velocity_1e5_m_per_s": 2.46, "resistivity_times_mean_free_path_1e-16_ohm_m2": 22.0, "lowest_plasma_frequency_eV": 1.33, "highest_plasma_frequency_eV": 2.99, "resistivity_times_mean_free_path_along_best_axis_1e-16_ohm_m2": 15.6, "resistivity_times_mean_free_path_along_worst_axis_1e-16_ohm_m2": 67.6}, "structure": {"cell": {"a": 3.653, "b": 12.277, "c": 9.477}, "sites": [["Y", "4c", 0, 0.059, 0.25], ["Y", "8f", 0, 0.3724, 0.0592], ["Au", "4c", 0, 0.7516, 0.25], ["O", "4a", 0, 0, 0]], "relaxed_in": "r²SCAN", "starting_structure": "a calculated one from the Alexandria database"}, "ground_state": {"method": "r²SCAN", "program": "dft", "energy_above_hull_meV_per_atom": 58, "magnetic_order": "none"}, "notes_on_the_results": {"notes": ["The plasma frequency is 2.99 eV along a, 2.71 along c and 1.33 along b, with a root mean square of 2.46. On their own k-mesh, these sums have 0.81 states per eV and atom at the Fermi level.", "The resistivity times λ is 15.6 × 10⁻¹⁶ Ω m² along a, 17.4 along c and 67.6 along b, with a harmonic mean of 22.0."]}, "run_times": {"this_property": ["r²SCAN single point with band energies, 5 runs (10 atoms, 288 k-points): from 11 s (bands at 88 k-points) to 19 s (bands at 460 k-points) on 16 vCPUs (AMD EPYC), summing to 76 s.", "BoltzTraP2, band interpolation and Boltzmann transport, 3 runs (10 atoms, 7 bands): from 3 s (88 irreducible k-points) to 5 s (460 irreducible k-points) on 4 vCPUs (AMD EPYC), summing to 12 s.", "Together these used 21 vCPU-minutes."]}}